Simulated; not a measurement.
{"formula": "IrTe2", "space_group": "P-1", "property": "Bader charges", "method": {"name": "r²SCAN+rVV10, with Bader's analysis of the density", "program": "our DFT code", "known_error": "In our tests on over 100 crystals, our DFT code's and VASP's mean charges of an element differed by 0.01 e in the median, and by about 0.3 e at most, in perchlorates, where our DFT code's match a calculation with all the electrons."}, "notes": ["Sites are numbered by element in the order of the structure's list, and are given only where an element's atoms differ by 0.05 e or more.", "A Bader charge is not an oxidation state: in a salt it's usually smaller, and in an alloy it also counts how the atoms share the space.", "Our own script averages the atoms' charges, and gives any maximum of the density on a bond between two like atoms of a non-metal or metalloid to those atoms.", "Electrons between the atoms, as in an electride, count as an atom's unless the density has a maximum there.", "The values leave out spin–orbit coupling.", "The remaining notes are on the crystal's structure and ground state.", "A real form can lie above another if it is made at high pressure or temperature. DFT can also misrank two forms, as r²SCAN puts rutile above anatase, and hcp Co above bcc."], "values": {"mean_charges_e": {"Ir": -0.41, "Te": 0.2}, "charges_of_unlike_sites_e": {"Te1": 0.18, "Te2": 0.23, "Te3": 0.25, "Te4": 0.18, "Te5": 0.18}, "mean_basin_volumes_Å3": {"Ir": 20.1, "Te": 26.4}}, "structure": {"cell": {"a": 3.971, "b": 6.71, "c": 14.524, "alpha": 97.97, "beta": 92.49, "gamma": 106.97}, "sites": [["Ir", "1a", 0, 0, 0], ["Ir", "2i", 0.1409, 0.4299, 0.5885], ["Ir", "2i", 0.4262, 0.7881, 0.2036], ["Te", "2i", 0.0528, 0.0542, 0.1841], ["Te", "2i", 0.2009, 0.4761, 0.7766], ["Te", "2i", 0.218, 0.3027, 0.4117], ["Te", "2i", 0.3693, 0.7314, 0.0179], ["Te", "2i", 0.4815, 0.8397, 0.3872]], "relaxed_in": "r²SCAN+rVV10", "starting_structure": "a calculated one from the Materials Project"}, "ground_state": {"method": "r²SCAN+rVV10", "program": "our DFT code", "energy_above_hull_meV_per_atom": 32, "magnetic_order": "none"}, "notes_on_the_results": {"notes": ["The remaining notes are on the crystal's structure and ground state.", "The crystal lies 32 meV per atom above another structure of this formula, one from the Materials Project in space group C2/m."]}, "run_times": {"this_property": ["Our DFT code, r²SCAN+rVV10 single point with Bader charges (15 atoms, 280 k-points): 57 s on 16 vCPUs (AMD EPYC)."]}}